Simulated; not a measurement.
{"formula": "BaAl2S4", "space_group": "P4/nbm", "property": "phonon spectrum", "method": {"name": "harmonic phonons by finite displacements in r²SCAN+rVV10", "program": "The DFT code for the forces and phonopy 4.13 for the interpolation, with our own scripts for the force constants and sums", "known_error": "In our tests of r²SCAN on insulators without moments, the highest optical frequency at Γ, without any longitudinal shift, was typically 1.3% from the measured one (91 crystals) and the entropy at 298 K 1.2% (62), with nine in ten within about 6 and 4%, but one soft polar mode was 30% too low."}, "notes": ["The force constants are from frozen waves at 10 distinct wavevectors, on a superlattice that is at least 23 Å across.", "The LO–TO splitting is from Born charges and ε∞ found by perturbation theory with r²SCAN.", "The optical frequencies at Γ are without the shift of the longitudinal modes.", "The sums over the modes are given whether or not the crystal survives to each temperature, and leave out anharmonicity and thermal expansion.", "An instability between the calculated wavevectors could be missed, as could a weak one to a uniform strain.", "The Debye temperature is that of a Debye spectrum with the same mean frequency, and can lie far from the usual one, which rests on the sound waves.", "The dispersion's lines are in the reciprocal axes of the conventional cell, and run from Γ up to the wave that doubles the primitive cell. A point with * is interpolated, which is least sure for the lowest branches, and can make a real mode imaginary. At ζ = 0 the longitudinal modes have their shift for that direction.", "The remaining notes are on the crystal's structure and ground state.", "The gap in r²SCAN+rVV10 is typically 20 to 30% too narrow, by our tests."], "caution": "The crystal's structure or ground state is in some doubt; see the notes after the results.", "structure": {"origin_choice": 2, "cell": {"a": 7.74, "c": 5.894}, "sites": [["Ba", "2a", 0.25, 0.25, 0], ["Al", "2c", 0.75, 0.25, 0], ["Al", "2d", 0.75, 0.25, 0.5], ["S", "8m", 0.0934, 0.9066, 0.2491]], "relaxed_in": "r²SCAN+rVV10", "starting_structure": "a calculated one from the Open Quantum Materials Database"}, "values": {"has_imaginary_modes": false, "highest_frequency_cm-1": 525, "optical_frequencies_at_gamma_cm-1": [37, 67, 67, 82, 103, 118, 118, 124, 125, 125, 142, 165, 165, 175, 179, 179, 199, 200, 200, 209, 209, 291, 293, 313, 327, 366, 367, 367, 370, 374, 374, 408, 414, 456, 456, 491, 491, 517, 523], "highest_longitudinal_frequency_at_gamma_cm-1": 525, "frequencies_at_zone_boundary_cm-1": {"X": [41, 41, 46, 46, 84, 84, 89, 89, 104, 104, 120, 120, 138, 138, 173, 173, 174, 174, 185, 185, 204, 204, 213, 213, 292, 292, 319, 319, 368, 368, 370, 370, 372, 372, 411, 411, 471, 471, 494, 494, 521, 521], "A": [43, 43, 73, 73, 99, 99, 116, 116, 119, 119, 128, 128, 130, 130, 162, 162, 168, 168, 183, 183, 210, 210, 226, 226, 227, 227, 349, 349, 360, 360, 374, 374, 377, 377, 469, 469, 477, 477, 479, 479, 490, 490], "Z": [51, 51, 57, 74, 78, 78, 114, 114, 118, 118, 139, 139, 140, 140, 152, 157, 166, 175, 182, 189, 199, 217, 224, 224, 227, 227, 348, 351, 360, 363, 374, 374, 376, 376, 468, 468, 469, 469, 469, 479, 507, 517], "M": [54, 54, 73, 73, 80, 80, 84, 84, 106, 106, 115, 115, 139, 139, 163, 163, 183, 183, 183, 183, 206, 206, 208, 208, 292, 292, 319, 319, 367, 367, 368, 368, 375, 375, 411, 411, 457, 457, 499, 499, 522, 522], "R": [54, 54, 67, 67, 84, 84, 116, 116, 120, 120, 128, 128, 139, 139, 162, 162, 169, 169, 183, 183, 209, 209, 225, 225, 228, 228, 349, 349, 359, 359, 376, 376, 376, 376, 466, 466, 468, 468, 491, 491, 492, 492]}, "dispersion_cm-1": {"(ζ, 0, 0)": {"ζ = 0": [0, 0, 0, 37, 67, 67, 83, 103, 118, 124, 125, 125, 137, 142, 165, 165, 175, 179, 179, 199, 200, 200, 209, 220, 291, 293, 313, 327, 366, 367, 368, 370, 374, 374, 408, 414, 456, 491, 491, 496, 517, 523], "ζ = 1/4*": [24, 27, 42, 48, 60, 78, 82, 96, 116, 120, 122, 127, 130, 141, 167, 168, 178, 178, 179, 192, 201, 206, 207, 218, 291, 293, 315, 325, 366, 368, 369, 370, 373, 373, 409, 413, 460, 484, 492, 495, 518, 523], "ζ = 1/2": [41, 41, 46, 46, 84, 84, 89, 89, 104, 104, 120, 120, 138, 138, 173, 173, 174, 174, 185, 185, 204, 204, 213, 213, 292, 292, 319, 319, 368, 368, 370, 370, 372, 372, 411, 411, 471, 471, 494, 494, 521, 521]}, "(ζ, ζ, 0)": {"ζ = 0": [0, 0, 0, 37, 67, 67, 83, 103, 118, 124, 125, 125, 137, 142, 165, 165, 175, 179, 179, 199, 200, 200, 209, 220, 291, 293, 313, 327, 366, 367, 368, 370, 374, 374, 408, 414, 456, 491, 491, 496, 517, 523], "ζ = 1/4": [37, 41, 46, 63, 67, 78, 82, 92, 107, 116, 117, 132, 133, 141, 163, 172, 174, 179, 181, 188, 205, 206, 209, 213, 292, 292, 316, 323, 367, 367, 369, 371, 372, 375, 410, 413, 456, 476, 495, 497, 519, 523], "ζ = 1/2": [54, 54, 73, 73, 80, 80, 84, 84, 106, 106, 115, 115, 139, 139, 163, 163, 183, 183, 183, 183, 206, 206, 208, 208, 292, 292, 319, 319, 367, 367, 368, 368, 375, 375, 411, 411, 457, 457, 499, 499, 522, 522]}, "(0, 0, ζ)": {"ζ = 0": [0, 0, 0, 37, 67, 67, 91, 103, 118, 118, 124, 125, 125, 142, 165, 165, 175, 179, 179, 199, 200, 200, 209, 209, 291, 293, 313, 327, 366, 367, 367, 370, 374, 374, 414, 456, 456, 491, 491, 500, 517, 525], "ζ = 1/4*": [35, 35, 48, 64, 71, 71, 112, 112, 123, 126, 126, 129, 134, 152, 154, 154, 156, 156, 170, 193, 212, 212, 221, 221, 250, 266, 337, 338, 365, 366, 370, 370, 375, 375, 433, 459, 459, 483, 483, 503, 506, 522], "ζ = 1/2": [51, 51, 57, 74, 78, 78, 114, 114, 118, 118, 139, 139, 140, 140, 152, 157, 166, 175, 182, 189, 199, 217, 224, 224, 227, 227, 348, 351, 360, 363, 374, 374, 376, 376, 468, 468, 469, 469, 469, 479, 507, 517]}}, "density_of_states": {"bin_width_cm-1": 40, "percent_of_modes": [1, 11, 12, 15, 10, 11, 2, 2, 5, 14, 2, 7, 9, 1]}, "mean_frequency_cm-1": 249, "mean_frequency_by_element_cm-1": {"Ba": 83, "Al": 337, "S": 246}, "debye_temperature_of_the_mean_frequency_K": 477, "widest_gap_cm-1": 31, "branch_groups": [{"branches": 26, "range_cm-1": [0, 293], "kinetic_energy_percent": {"S": 60, "Ba": 23, "Al": 17}}, {"branches": 2, "range_cm-1": [313, 351], "kinetic_energy_percent": {"S": 96}}, {"branches": 6, "range_cm-1": [359, 377], "kinetic_energy_percent": {"S": 63, "Al": 37}}, {"branches": 8, "range_cm-1": [408, 525], "kinetic_energy_percent": {"Al": 66, "S": 34}}], "zero_point_energy_meV_per_atom": 46.3, "vibrational_free_energy_meV_per_atom": {"50 K": 46, "100 K": 43, "200 K": 28, "298 K": 4, "600 K": -110, "1000 K": -319}, "vibrational_entropy_J_per_K_mol_atoms": {"50 K": 3.0, "100 K": 8.9, "200 K": 19.5, "298 K": 27.6, "600 K": 43.6, "1000 K": 56.1}, "isochoric_heat_capacity_J_per_K_mol_atoms": {"50 K": 5.5, "100 K": 11.8, "200 K": 18.7, "298 K": 21.6, "600 K": 24.0, "1000 K": 24.6}, "isochoric_specific_heat_at_298_K_J_per_g_K": 0.472, "mean_on_site_force_constant_N_per_m": {"Ba": 68, "Al": 218, "S": 143}, "rms_displacement_along_one_axis_at_298_K_Å": {"Ba": 0.114, "Al": 0.099, "S": 0.105}, "rms_displacement_along_one_axis_at_0_K_Å": {"Ba": 0.042, "Al": 0.052, "S": 0.054}, "rms_displacement_by_axis_at_298_K_Å": {"Ba": {"c": 0.138, "perpendicular to c": 0.101}, "Al": {"c": 0.08, "perpendicular to c": 0.108}, "S": {"c": 0.094, "perpendicular to c": 0.11}}}, "ground_state": {"method": "r²SCAN+rVV10", "program": "dft", "energy_above_hull_meV_per_atom": 6, "magnetic_order": "none"}, "notes_on_the_results": {"notes": ["The zone's boundary is listed only where a wave doubles the cell. The softest mode there has 62% of its kinetic energy on Ba, 27% on S and 12% on Al. Ba moves furthest.", "The remaining notes are on the crystal's structure and ground state.", "The crystal lies 6 meV per atom above another structure of this formula, one from OQMD in space group Fddd."]}, "run_times": {"this_property": ["r²SCAN+rVV10 single point, 11 runs (14 atoms, 32 k-points): 10 to 19 s each on 4 vCPUs (AMD EPYC), summing to 3.0 min.", "r²SCAN+rVV10 single point, 61 runs: from 10 s (28 atoms, 16 k-points) to 28 s (56 atoms, 8 k-points) on 16 vCPUs, summing to 16 min.", "r²SCAN DFPT permittivity and Born charges with their ground state (14 atoms, 36 k-points, further k-points of its own for the field's response): 13 s on 16 vCPUs (AMD EPYC).", "phonopy, phonon spectrum and thermal properties from given force constants (14 atoms): 2 s on 4 vCPUs (AMD EPYC).", "phonopy, phonon density of states from given force constants (14 atoms): 2 s on 4 vCPUs (AMD EPYC).", "phonopy, phonon dispersion from given force constants (14 atoms): 1 s on 4 vCPUs (AMD EPYC).", "Together these used 4.5 vCPU-hours."]}}